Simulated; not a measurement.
{"formula": "BeSiN2", "space_group": "Pna2_1", "property": "relaxed structure and ground state", "method": {"name": "AM05", "program": "VASP 6.6.1", "in_general": "The crystal is relaxed with density functional theory in VASP, a plane-wave PAW code, using AM05, a GGA functional, with spin. DFT starts from a learned potential's guess (PET-MAD or PET-OMat) where that lies near the starting structure, and from the starting structure too where the guess goes far. A few collinear magnetic orders are tried wherever a moment survives, and the relaxation keeps the starting symmetry unless such an order lowers it. All this is at 0 K, for perfectly ordered crystals, without zero-point energy, spin–orbit coupling, a Hubbard U or long-range dispersion forces. VASP gives the energies, forces and stresses, and our own optimiser moves the atoms and the cell, with the stress corrected for the finite cutoff.", "caveats": ["H₂ and N₂ may have been run in smaller boxes in this functional, which moves their energies by about 4 and 3 meV per atom."]}, "structure": {"cell": {"a": 4.975, "b": 5.745, "c": 4.675}, "sites": [["Be", "4a", 0.0832, 0.1253, 0], ["Si", "4a", 0.0854, 0.6251, -0.0006], ["N", "4a", 0.0838, 0.1272, 0.3784], ["N", "4a", 0.0797, 0.623, 0.3749]], "relaxed_in": "AM05", "starting_structure": "a measured one from the Crystallography Open Database", "before_relaxation": {"space_group": "Pna2_1", "cell": {"a": 4.977, "b": 5.747, "c": 4.674}, "sites": [["Be", "4a", 0.083, 0.125, 0], ["Si", "4a", 0.083, 0.625, 0], ["N", "4a", 0.083, 0.125, 0.376], ["N", "4a", 0.083, 0.625, 0.376]]}}, "values": {"volume_Å3_per_atom": 8.35, "density_g_per_cm3": 3.24, "formation_energy_eV_per_atom": -1.243, "band_gap_eV": 4.98, "least_direct_gap_eV": 5.14, "magnetic_order": "none"}, "measured": ["Measured at an unlisted temperature: a = 4.977 Å, b = 5.747 Å and c = 4.674 Å (Eckerlin, Zeitschrift für anorganische und allgemeine Chemie 353, 225, 1967; COD 1535904). The relaxed volume is 0.1% smaller. In the measured cell, the relaxed fractional coordinates put every atom within 0.03 Å of its measured place."], "notes_on_the_results": {"notes": ["Relaxed BeSiN₂: space group Pna2_1, 16 atoms in the primitive cell, 8.35 Å³ per atom, 3.24 g/cm³", "Neighbours: Be has 4 N (1 at 1.76, 2 at 1.77 and 1 at 1.78 Å) [BeN₄ tetrahedron]. Si has 4 N (1 at 1.74, 2 at 1.75 and 1 at 1.76 Å) [SiN₄ tetrahedron]. N1 has 2 Si at 1.74 and 1.75 Å and 2 Be at 1.77 Å. N2 has 2 Si at 1.75 and 1.76 Å and 2 Be at 1.76 and 1.78 Å. The shortest Be–Si distance is 2.86 Å, Be–Be 2.87 Å and Si–Si 2.87 Å.", "Formation energy: −1.243 eV per atom, from hcp Be (space group P6_3/mmc), Si (space group Fd-3m) and N₂ molecules.", "Magnetism: no moments survive from a start with parallel spins.", "Band gap (AM05): 4.98 eV, indirect, from Γ to a point near k = (0, 0.35, 0). The least direct gap is 5.14 eV, at a point near k = (0, 0.28, 0). Here k is in the reciprocal axes of the conventional cell."]}, "run_times": {"this_calculation": ["VASP, AM05 single point, 2 runs (16 atoms): 21 s (36 k-points, spin-polarised, light settings) and 30 s (150 k-points) on 32 vCPUs (AMD EPYC).", "The learned potential PET-OMat, finite-difference Hessian to precondition DFT's relaxation (16 atoms): 13 s on 4 vCPUs (Intel Xeon).", "VASP, AM05 relaxation (16 atoms, 36 k-points, 3 steps): 44 s on 32 vCPUs (AMD EPYC).", "VASP, AM05 single point with band energies (16 atoms, 72 k-points, bands at 133 k-points): 57 s on 32 vCPUs (AMD EPYC).", "Together these used 82 vCPU-minutes."]}}